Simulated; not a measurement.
{"formula": "InAlN2", "space_group": "Pmc2_1", "property": "spontaneous polarisation and its reversal", "method": {"name": "r²SCAN, by the Berry phase along a path from a relaxed non-polar structure, at 0 K", "program": "The DFT code, with our own scripts for that structure, the path, the branch and the barrier", "known_error": "In our tests on 22 ferroelectric phases, the polarisation at 0 K was typically 28% from the one measured at finite temperature and usually too high, by half or more in all five with barriers under 5 meV per atom. At worst it was 6.6 times the measured one in SrBi₂Ta₂O₉ and 3.5 times in Sn₂P₂S₆, or 1.9 and 2.3 times other published values, which we took up only after seeing those misses. No measurement tests the barrier or the field."}, "notes": ["The polarisation is the change from the reference, a non-polar structure halfway to the reversed crystal, on the one branch that the Berry phase follows over 7 points of a path from there to the crystal, which are interpolated and not relaxed. It is the charge that this route carries, and one that moves other atoms, or turns whole molecules, can give another size or the opposite sign.", "A reference has to be non-polar with this model's order of the atoms, which can rule out the usual route, so the disordered alloy's barrier may be far lower. Two orders of one nitride alloy gave us 169 and 404 meV per atom.", "The reference was relaxed with its symmetry held, and is given with its own axes, origin and order of sites.", "The shifts of the crystal's sites run from the reference to the crystal, and are measured from the mean of the N atoms.", "The reference is the top of the path. Another route could be easier.", "The ideal field comes from the path's steepest slope of the energy against the polarisation, with the whole crystal turning over at once. Real crystals switch at far lower fields, by moving the walls between domains, if they don't break down first.", "Of four far references that were found, DFT was given only the two that a learned potential, PET-OMat, chose after relaxing each itself. No value here is the potential's.", "The remaining notes are on the crystal's structure and ground state.", "The gap in r²SCAN is typically 20 to 30% too narrow, by our tests."], "caution": "Some of these results are doubtful; see the notes after them.", "structure": {"cell": {"a": 3.294, "b": 5.771, "c": 5.372}, "sites": [["In", "2a", 0, 0.176, 0], ["Al", "2b", 0.5, 0.3394, 0.4984], ["N", "2a", 0, 0.1893, 0.5937], ["N", "2b", 0.5, 0.3659, 0.1484]], "relaxed_in": "r²SCAN", "starting_structure": "an ordered model of a disordered alloy, made by putting other elements into a structure from the Materials Project or the Crystallography Open Database and relaxing it with the learned potential PET-OMat"}, "values": {"spontaneous_polarisation_μC_per_cm2": 122, "switching_barrier_upper_bound_meV_per_atom": 225, "polar_well_depth_upper_bound_meV_per_atom": 225, "ideal_switching_field_upper_bound_MV_per_cm": 41.8, "its_components_along_the_axes_μC_per_cm2": {"c": -122}, "quanta_between_branches_μC_per_cm2": {"c": 84.3}, "shifts_along_the_polarisation_Å": {"In": 0.65, "Al": 0.66, "N1": 0.15, "N2": -0.15}, "reference_band_gap_eV": 1.47, "reference_energy_above_the_crystal_meV_per_atom": 225, "reference_structure": {"space_group": "Pmma", "cell": {"a": 4.657, "b": 3.465, "c": 6.137}, "sites": [["In", "2e", 0.25, 0, 0.1672], ["Al", "2f", 0.25, 0.5, 0.6572], ["N", "2e", 0.25, 0, 0.8076], ["N", "2f", 0.25, 0.5, 0.357]]}}, "ground_state": {"method": "r²SCAN", "program": "dft", "energy_above_hull_meV_per_atom": 39, "magnetic_order": "none"}, "notes_on_the_results": {"notes": ["The path has a gap at every point that was calculated.", "The search went on to far references, which take a large shear, or a shift of over 1.2 Å for some atom or 0.56 Å as a root mean square. Their paths' values are printed only for comparison, since a real crystal may well not switch by so long a route.", "A far one, in space group P4/mmm, lies 442 meV per atom above the crystal. Its unrelaxed path's barrier is 491 meV per atom, and it carries 122 μC/cm².", "A far one, in space group C2/m, lies 340 meV per atom above the crystal. Its unrelaxed path's barrier is 796 meV per atom, and it carries 131 μC/cm².", "The remaining notes are on the crystal's structure and ground state.", "Another structure of this formula, one from the Materials Project in space group Pna2_1, lies 26 meV per atom below the crystal."]}, "run_times": {"this_property": ["r²SCAN relaxation, 5 runs (8 atoms): from 5 s (90 k-points, 2 steps) to 12 s (84 k-points, 16 steps) on 4 vCPUs (AMD EPYC), summing to 37 s.", "r²SCAN relaxation (8 atoms, 120 k-points, 4 steps): 6 s on 16 vCPUs (AMD EPYC).", "r²SCAN single point, 4 runs: from 4 s (4 atoms, 864 k-points) to 7 s (8 atoms, 432 k-points) on 4 vCPUs (AMD EPYC), summing to 22 s.", "r²SCAN single point with band energies, 8 runs: from 3 s (8 atoms, 90 k-points, bands at 16 k-points) to 9 s (8 atoms, 120 k-points, bands at 198 k-points) on 4 vCPUs (AMD EPYC), summing to 39 s.", "r²SCAN single point with Berry-phase polarisation, 19 runs (8 atoms): from 14 s to 27 s (both of those: 640 k-points) on 4 vCPUs (AMD EPYC), summing to 7.1 min.", "r²SCAN single point with Berry-phase polarisation, 8 runs (8 atoms, 726 k-points): 13 to 27 s each on 16 vCPUs (AMD EPYC), summing to 2.7 min.", "The learned potential PET-OMat, screening of polarisation-switching paths (8 atoms, 4 paths): 22 s on 4 vCPUs (AMD EPYC).", "Together these used 81 vCPU-minutes."]}}